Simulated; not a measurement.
{"formula": "Si", "crystal": "Si", "space_group": "Fd-3m", "property": "how much a point defect lowers the lattice thermal conductivity", "of": {"defect": "Ta on Si's site", "site": "8a (0.125, 0.125, 0.125)", "charge": 0, "unpaired_electrons": 1, "guest's_distance_from_that_site_in_r²SCAN_Å": 0.0, "masses_amu": {"Ta": 180.9, "Si": 28.1}, "1e20_per_cm3_as_percent_of_the_atoms": 0.2}, "series": ["Defects on Si's site in Si, at a charge of 0, as scatterers of heat", "Ta on Si's site in Si, at each charge, as a scatterer of heat", "Ta on Si's site in different crystals, at a charge of 0, as a scatterer of heat"], "method": {"programs": "VASP 6.6.1 for the forces, phono3py 4.13 for three-phonon scattering and the Boltzmann equation, FourPhonon 1.3 for four-phonon scattering, and our own scripts for the sum over the three lowest branches, isotope scattering (by Tamura's formula), relaxations, force constants and T-matrix", "steps": ["The defect's spin and starting structure were taken from a separate search of ours in VASP, among several structures. By that search's energies in r²SCAN, set against HSE06's band edges, this is its stable charge for Fermi levels from 0.36 to 0.85 eV above the valence-band top, in a gap of 1.14 eV.", "It was relaxed in r²SCAN in supercells of 64 and 216 sites, and from r²SCAN's structure in HSE06 and in PBEsol in 64, each at that method's own lattice constants, with its spin held. Since one k-point can distort a defect in the small supercell, r²SCAN relaxed it there with 4 symmetric ones, and the force that one alone then leaves was taken out of the other two methods' relaxations. Its distances and stretching constants are given for the large supercell in r²SCAN, and for the small one in the other two. ", "In each of those, force constants were calculated for the guest and its first neighbours, and for any far-moved or spin-bearing atoms and their neighbours, by moves of ±0.02 Å, with symmetry used for equivalent atoms. In r²SCAN's small supercell that was done for the nearest 17 atoms, out to about the second neighbours, and every method takes the outer ones' part from there. HSE06 and PBEsol take the change from the small supercell to the large one from r²SCAN. Further out, to about 11 Å, the change in the force constants comes from the defect's strain and the pure crystal's third-order constants.", "Each phonon's rate of scattering is the T-matrix's, which holds to all orders for one defect in an endless crystal (after Mingo and others, 2010). It's averaged over the defect's orientations, multiplied by the concentration, and added to the phonon's other rates. A rate that is given for a frequency is a weighted mean over the phonons within about 12% of it, each scaled to it as the fourth power (or within about 20% and as the square, for the pure crystal's). So near a sharp resonance it can be far from the rate at that very frequency. Mass and bonds interfere, so their separate parts don't add up to the whole. A resonance here is a frequency at which one scattering channel's phase shift rises through an odd multiple of π/2, where that channel scatters as strongly as it can. It may be sharp or very broad, and is counted only if the shift goes on by at least 0.1π before it falls back. The shifts are found with the crystal's spectrum smoothed over about 0.2% of its highest frequency, so a resonance that needs a sharper feature of that spectrum, such as a flat band's edge, isn't counted. In 200 tests on coarser grids of frequencies and wavevectors, 96% gave the same result within 3%. In the others the lowest resonance moved by up to 60%, or was found on only one grid.", "The pure crystal was relaxed in each method, at 0 K and with no thermal expansion. HSE06's was relaxed in r²SCAN with the hybrid's change in the forces and stress added, as found in a supercell of 64 atoms.", "Its harmonic force constants come from moving each atom by ±0.02 Å, in r²SCAN in a supercell of 216 atoms. HSE06's and PBEsol's are those, plus the method's own difference from r²SCAN in 64 atoms. Each supercell has one k-point, away from Γ, and a cutoff of 420 eV.", "Its third- and fourth-order constants were fitted to the forces in small, randomly shaken supercells, in r²SCAN and in PBEsol. HSE06 has no fit of its own. It takes r²SCAN's, with the third order multiplied by 1.02, the ratio of the two methods' cubic forces in one shaken supercell.", "The conductivity is the lattice's alone, with three-phonon, four-phonon and natural isotope scattering, and is a mean over directions unless one is named. Relaxation times were summed over a mesh of 29,791 wavevectors, except in the three lowest branches, which our own script summed over 6,000 distinct ones that crowd towards Γ. There the three- and four-phonon rates are interpolated, with the three-phonon ones near Γ calculated on meshes two and four times as fine. For longer waves than were calculated, both are taken to fall as the square of the frequency. What the full solution of the Boltzmann equation adds to the relaxation times' result was taken from a mesh of 9,261 wavevectors, and the tunnelling between branches was added."], "known_error": "This method missed our pass mark against measurements at 300 K. For 11 impurities that give few free carriers, r²SCAN's added thermal resistivity is typically off by a factor of 1.6, either way, where the mark was 1.5. The worst three are off by 2.5 to 3, and the conductivity itself typically by 22%. Of 21 pairs of their samples that differ clearly, 15 are in the right order. A twelfth impurity gave no result. The change in the force constants is cut off beyond the nearest atoms, in every method alike. Against r²SCAN's own forces for a frozen sound wave, on ten dopants, that put the bonds' part of the scattering off by about 10% in the middle of the acoustic band, and by a typical factor of 1.5 (2.7 at worst) at the lowest frequencies tested, either way. Against published calculations of 12 defects, r²SCAN's added resistivity is within 40% for nine. For three shallow dopants it's about two to four times smaller than theirs, which we haven't explained."}, "results": {"r²SCAN": {"mean_conductivity_at_300_K_W_per_m_K": {"pure": 159, "1e17 per cm³": 155, "1e18 per cm³": 138, "1e19 per cm³": 96.4, "1e20 per cm³": 39.6, "1e21 per cm³": 9.8}, "defects_per_cm3_that_lower_it_by": {"a tenth": 6.4e+17, "half": 2e+19}, "with_1e20_defects_per_cm3": {"fall_at_300_K_percent": 75, "added_thermal_resistivity_at_300_K_m_K_per_kW": 19, "conductivity_at_300_K_with_part_of_the_scattering_W_per_m_K": {"the change of mass alone": 57.3, "the change of the bonds alone": 49.1}, "other_conductivities_W_per_m_K": {"at 200 K": {"pure": 285, "with_defects": 48.4}, "at 400 K": {"pure": 110, "with_defects": 34.1}, "at 600 K": {"pure": 67.1, "with_defects": 26.6}, "with boundaries that limit free paths to 20 nm, at 300 K": {"pure": 17.9, "with_defects": 12.1}, "with boundaries that limit free paths to 100 nm, at 300 K": {"pure": 46.2, "with_defects": 21.1}, "with boundaries that limit free paths to 1000 nm, at 300 K": {"pure": 95.0, "with_defects": 27.9}}, "below_which_half_of_the_heat_is_carried_by_relaxation_times_at_300_K": {"frequency_THz": {"pure": 3.1}, "free_path_nm": {"pure": 370}}, "mean_scattering_rates_of_phonons_at_300_K_per_ns": {"1 THz": {"by_their_mass_alone": 1.0, "in_the_pure_crystal": 0.95}, "1.5 THz": {"by_their_mass_alone": 9.0, "in_the_pure_crystal": 2.5}, "2 THz": {"by_their_mass_alone": 88, "in_the_pure_crystal": 5.5}, "3 THz": {"in_the_pure_crystal": 14}, "4 THz": {"by_their_mass_alone": 78}, "6 THz": {"by_their_mass_alone": 72, "in_the_pure_crystal": 53}}}, "lowest_resonance": {"frequency_THz": 1.9}, "the_guest's_neighbours": [{"to": "4 Si", "distance_Å": 2.5, "stretching_constant_eV_per_Å2": 9.9}], "Si's_neighbours_in_the_pure_crystal": [{"to": "4 Si", "distance_Å": 2.36, "stretching_constant_eV_per_Å2": 7.8}], "principal_stiffnesses_against_moving_that_atom_alone_eV_per_Å2": {"Ta": [14.4, 14.5, 14.5], "Si in the pure crystal": [13.8, 13.8, 13.8]}}, "HSE06": {"mean_conductivity_at_300_K_W_per_m_K": {"pure": 167, "1e17 per cm³": 164, "1e18 per cm³": 147, "1e19 per cm³": 104, "1e20 per cm³": 43.9, "1e21 per cm³": 11.2}, "defects_per_cm3_that_lower_it_by": {"a tenth": 7.3e+17, "half": 2.1e+19}, "with_1e20_defects_per_cm3": {"fall_at_300_K_percent": 74, "added_thermal_resistivity_at_300_K_m_K_per_kW": 17, "conductivity_at_300_K_with_part_of_the_scattering_W_per_m_K": {"the change of mass alone": 59.3, "the change of the bonds alone": 57.9}, "other_conductivities_W_per_m_K": {"at 200 K": {"pure": 302, "with_defects": 54.6}, "at 400 K": {"pure": 116, "with_defects": 37.4}, "at 600 K": {"pure": 70.9, "with_defects": 29.0}, "with boundaries that limit free paths to 20 nm, at 300 K": {"pure": 18.1, "with_defects": 12.3}, "with boundaries that limit free paths to 100 nm, at 300 K": {"pure": 46.6, "with_defects": 21.6}, "with boundaries that limit free paths to 1000 nm, at 300 K": {"pure": 97.0, "with_defects": 29.2}}, "below_which_half_of_the_heat_is_carried_by_relaxation_times_at_300_K": {"frequency_THz": {"pure": 3.0}, "free_path_nm": {"pure": 440}}, "mean_scattering_rates_of_phonons_at_300_K_per_ns": {"1 THz": {"by_their_mass_alone": 1.0, "in_the_pure_crystal": 0.88}, "1.5 THz": {"by_their_mass_alone": 8.8}, "2 THz": {"by_their_mass_alone": 86, "in_the_pure_crystal": 5.0}, "3 THz": {"in_the_pure_crystal": 13}, "4 THz": {"by_their_mass_alone": 78, "in_the_pure_crystal": 39}, "6 THz": {"by_their_mass_alone": 72, "in_the_pure_crystal": 56}}}, "lowest_resonance": {"frequency_THz": 1.9}, "the_guest's_neighbours": [{"to": "4 Si", "distance_Å": 2.5, "stretching_constant_eV_per_Å2": 10.2}], "Si's_neighbours_in_the_pure_crystal": [{"to": "4 Si", "distance_Å": 2.35, "stretching_constant_eV_per_Å2": 8.1}], "principal_stiffnesses_against_moving_that_atom_alone_eV_per_Å2": {"Ta": [14.7, 14.8, 14.8], "Si in the pure crystal": [14.3, 14.3, 14.3]}}, "PBEsol": {"no_result": "Relaxed in PBEsol, in the small supercell, its highest filled level lies only 0.05 eV below the lowest empty one of that spin. Its vibrations would then mix those levels, which force constants don't describe."}}, "structure": {"host": {"cell_in_Å": {"r²SCAN": {"a": 5.44}, "HSE06": {"a": 5.432}, "PBEsol": {"a": 5.436}}, "sites_in_r²SCAN": [["Si", "8a", 0.125, 0.125, 0.125]], "origin_choice": 2, "starting_structure": "a measured one from the Crystallography Open Database"}, "the_guest's_place_in_r²SCAN_as_fractions_of_the_cell": [0.125, 0.125, 0.125], "nearby_atoms_in_r²SCAN_in_Å_from_the_guest_with_x_along_a_and_y_in_the_plane_of_a_and_b": [["Ta", 0.0, 0.0, 0.0], ["Si", 1.44, -1.46, 1.44], ["Si", 1.44, 1.46, -1.44], ["Si", -1.44, 1.46, 1.44], ["Si", -1.44, -1.46, -1.44], ["Si", -2.74, -0.01, 2.74], ["Si", 2.74, -0.01, -2.74], ["Si", -2.74, 0.01, -2.74], ["Si", 2.74, 0.01, 2.74], ["Si", 0.0, 2.76, 2.75], ["Si", 0.0, -2.76, -2.75], ["Si", -2.75, -2.76, 0.0], ["Si", 2.75, 2.76, 0.0], ["Si", 0.0, 2.76, -2.75], ["Si", -2.75, 2.76, 0.0], ["Si", 0.0, -2.76, 2.75], ["Si", 2.75, -2.76, 0.0]]}, "notes": {"on all the methods": ["These values are for this defect alone, spread at random, with no clusters or precipitates. The higher concentrations may be far more than the crystal can dissolve.", "Scattering by the defect's spin, or by its hopping between equivalent distortions, is left out.", "Spin–orbit coupling is left out.", "In r²SCAN, the added resistivity at 1e20 per cm³ changes by 2.5% without the finest mesh of wavevectors, by relaxation times, and by 1.8% if the second neighbours' own force constants come from the strain alone.", "The pure crystal's own force constants and scattering rates were calculated once beforehand, in 83 core-hours, which the runs below leave out."], "on r²SCAN": ["Its highest filled level lies only 0.38 eV below the lowest empty one of that spin. The force constants are sensitive to that gap, and phonons may also scatter by exciting the electrons, which is left out.", "Left free, it lost some of the symmetry of r²SCAN's structure in the small supercell, but gained only 2 meV by that. The single k-point lacks that symmetry too and is the likely cause, so it was relaxed again with the symmetry held, and that is the structure used."], "on HSE06": ["Left free, it lost some of the symmetry of r²SCAN's structure in the small supercell, but gained only 24 meV by that. The single k-point lacks that symmetry too and is the likely cause, so it was relaxed again with the symmetry held, and that is the structure used."]}, "run_times": ["r²SCAN relaxation in VASP, 4 runs (64 to 216 atoms): 168 to 6,711 s each on 32 vCPUs (AMD EPYC, Intel Xeon).", "r²SCAN relaxation in VASP (64 atoms): 638 s on 16 vCPUs (AMD EPYC).", "r²SCAN force constants in VASP, 4 runs (64 atoms): 854 to 4,788 s each on 16 vCPUs (AMD EPYC).", "the change in the force constants, and the supercell's stability, 5 runs: 1 to 3 s each on 4 vCPUs (AMD EPYC, Intel Xeon).", "r²SCAN force constants in VASP, 2 runs (216 atoms): 12,009 to 13,828 s each on 32 vCPUs (AMD EPYC).", "the T-matrix, and the Boltzmann equation in phono3py, 2 runs: 275 to 295 s each on 16 vCPUs (Intel Xeon).", "the scattering's phase shifts, for any resonances, 2 runs: 91 to 92 s each on 16 vCPUs (AMD EPYC).", "HSE06 relaxation in VASP, 5 runs (64 atoms): 575 to 3,357 s each on 16 vCPUs (AMD EPYC, Intel Xeon).", "HSE06 single point, with the orbitals' phases, in VASP (64 atoms): 483 s on 16 vCPUs (AMD EPYC).", "HSE06 force constants in VASP, 5 runs (64 atoms): 1,865 to 3,008 s each on 16 vCPUs (AMD EPYC, Intel Xeon).", "PBEsol relaxation in VASP, 2 runs (64 atoms): 54 to 447 s each on 16 vCPUs (AMD EPYC)."]}